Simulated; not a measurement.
{"formula": "Sr2Ca4La", "space_group": "P3m1", "property": "relaxed structure and formation energy", "method": {"name": "r²SCAN", "program": "dft", "known_error": "On alloys and other crystals with few anions or none in our tests, it missed measured formation enthalpies by 0.05 eV per atom and volumes by 1.5% on average. Its competing phases and elements may have used any of our builds. Put on one zero, their energies agreed within 0.13 meV per atom in nine of ten, but about one magnetic run in fifty ended in another state."}, "notes": ["A learned potential took the relaxation's first steps, and DFT finished it. No distortion of lower symmetry was looked for, except any that an order of spins or orbitals brings, so the crystal may be unstable against one.", "The hull is built from a list of measured and predicted phases of these elements, in the same method. Most of those were relaxed by a learned potential and then loosely by DFT, which in a few left the potential's cell as it was.", "The states at the Fermi level are averaged over about 0.1 eV.", "A label such as Sr1 counts that element's sites, in the structure's order.", "Our list of phases has no other structure of this formula, so none was compared.", "r²SCAN can give a metal moments that are too large, or that the real one lacks, and can choose the wrong order."], "values": {"formation_energy_eV_per_atom": 0.022, "energy_above_hull_meV_per_atom": 26, "cohesive_energy_eV_per_atom": 2.24, "band_gap_eV": 0.0, "states_at_fermi_level_per_eV_per_atom": 0.52, "unenhanced_sommerfeld_coefficient_mJ_per_K2_per_mol_of_atoms": 1.22, "density_g_per_cm3": 2.44, "volume_Å3_per_atom": 46.14, "magnetic_order": "antiferromagnetic", "kind_of_order_is_decided_in_this_method": true, "net_moment_μB_per_formula_unit": 0.0, "dimensions_of_bonding": 3, "is_polar": true, "nearest_neighbours_Å": {"Ca–La": 3.88, "Ca–Ca": 3.97, "Sr–Sr": 4.03}, "neighbours": {"Sr1 and Sr2": "6 Sr at 4.03 Å and 6 Ca at 4.08 to 4.14 Å", "Ca1": "6 Ca at 4.03 Å and 6 Sr (3 at 4.08 and 3 at 4.12 Å) [anticuboctahedron]", "Ca2": "9 Ca (3 at 3.97 and 6 at 4.03 Å) and 3 Sr at 4.08 Å [cuboctahedron]", "Ca3": "3 La at 3.88 Å and 9 Ca (3 at 3.97 and 6 at 4.03 Å) [cuboctahedron]", "Ca4": "3 La at 3.90 Å, 6 Ca at 4.03 Å and 3 Sr at 4.14 Å [anticuboctahedron]", "La": "6 Ca (3 at 3.88 and 3 at 3.90 Å) and 6 La at 4.03 Å [anticuboctahedron]"}, "energy_above_that_mixture_meV_per_atom": 26}, "structure": {"cell": {"a": 4.026, "c": 23.008}, "sites": [["Sr", "1a", 0, 0, 0], ["Sr", "1a", 0, 0, 0.294], ["Ca", "1b", "1/3", "2/3", 0.146], ["Ca", "1b", "1/3", "2/3", 0.4397], ["Ca", "1c", "2/3", "1/3", 0.5796], ["Ca", "1c", "2/3", "1/3", 0.8509], ["La", "1a", 0, 0, 0.7147]], "relaxed_in": "r²SCAN", "before_relaxation": {"source": "a calculated one from the Alexandria database", "space_group": "P3m1", "cell": {"a": 3.96, "c": 22.923}, "sites": [["Sr", "1a", 0, 0, 0], ["Sr", "1a", 0, 0, 0.2966], ["Ca", "1b", "1/3", "2/3", 0.1483], ["Ca", "1b", "1/3", "2/3", 0.4438], ["Ca", "1c", "2/3", "1/3", 0.5823], ["Ca", "1c", "2/3", "1/3", 0.8523], ["La", "1a", 0, 0, 0.7174]]}}, "notes_on_the_results": {"notes": ["The formation energy is relative to fcc Sr (ferromagnetic in r²SCAN, unlike the real metal; the moments lower that metal by about 8 meV per Sr atom), fcc Ca and double hcp La."]}, "run_times": {"relaxation_and_ground_state": ["The learned potential PET-MAD, first guess at the structure, which DFT may not use (7 atoms): 8 s on 4 vCPUs (AMD EPYC).", "r²SCAN single point, 3 runs (7 atoms): from 15 s (200 k-points, light settings) to 83 s (200 k-points, spin-polarised, light settings) on 4 vCPUs (AMD EPYC), summing to 2.2 min.", "r²SCAN single point, 3 runs (14 atoms, 100 k-points, spin-polarised, light settings): 33 to 60 s each on 16 vCPUs (AMD EPYC), summing to 2.4 min.", "r²SCAN relaxation, 4 runs (spin-polarised): from 38 s (7 atoms, 288 k-points, 2 steps) to 64 s (7 atoms, 144 k-points, 5 steps) on 16 vCPUs (AMD EPYC), summing to 3.3 min.", "r²SCAN single point with band energies (14 atoms, 144 k-points, bands at 58 k-points, spin-polarised): 86 s on 16 vCPUs (AMD EPYC).", "Together these used 2.0 vCPU-hours."]}}